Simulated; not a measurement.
{"formula": "LiCrPO4", "space_group": "P2_1/m", "property": "refractive index and optical absorption", "method": {"name": "r²SCAN+U by independent particles, moved to HSE06's gap, without excitons, local fields, phonons or spin–orbit coupling", "program": "dft", "known_error": "We have no test on magnets, and in our tests on 54 other crystals with direct gaps over 1.2 eV, it missed the refractive index measured below the gap by 3% on average."}, "notes": ["In a magnet one shift for all transitions is crude, and those within an ion's own shell, which colour many such crystals, are missing.", "The onsets share the error of HSE06's gap. In our tests on 44 magnetic insulators of 3d metals, HSE06 missed the measured gap, mostly an edge of absorption, by 0.7 eV on average, and was usually too wide.", "The remaining notes are on the crystal's structure and ground state.", "In our tests on oxides, the gap in r²SCAN with a U missed measured ones by 0.5 eV on average, and was about as often too wide as too narrow.", "r²SCAN+U can choose the wrong magnetic order, or give one to a crystal that really has none.", "With a U, an order of the d orbitals can distort a crystal far more than it really does."], "caution": "The crystal's structure or ground state is in some doubt; see the notes after the results.", "values": {"refractive_index_at_long_wavelengths": 1.71, "electronic_permittivity": 2.92, "refractive_index_at_589_nm": 1.73, "refractive_index_at_589_nm_by_polarisation": {"nearly perpendicular to the bc plane": 1.71, "along b": 1.74, "at 6° from c": 1.74}, "birefringence_at_long_wavelengths": 0.025, "birefringence_at_589_nm": 0.029, "abbe_number": 52, "onset_of_direct_absorption_at_1_per_μm_eV": 4.3, "onset_above_band_gap_eV": 0.07, "onset_of_direct_absorption_at_10_per_μm_eV": 4.4, "direct_absorption_at_589_nm_per_μm": 0, "efficiency_of_an_ideal_solar_cell_0.5_μm_thick_by_direct_absorption_percent": 0.0}, "structure": {"cell": {"a": 4.814, "b": 6.107, "c": 5.319, "beta": 110.18}, "sites": [["Li", "2e", 0.2995, 0.25, 0.639], ["Cr", "2a", 0, 0, 0], ["P", "2e", 0.6318, 0.25, 0.3274], ["O", "2e", 0.2836, 0.25, 0.1944], ["O", "2e", 0.6977, 0.25, 0.6296], ["O", "4f", 0.2435, 0.544, 0.7603]], "relaxed_in": "r²SCAN+U (U = 1 eV on Cr)", "starting_structure": "a calculated one from the Materials Project"}, "ground_state": {"method": "r²SCAN+U", "program": "dft", "energy_above_hull_meV_per_atom": 45, "magnetic_order": "antiferromagnetic"}, "notes_on_the_results": {"notes": ["Every transition is moved up by 1.84 eV, which makes the least direct gap 4.26 eV, as in HSE06. The band gap in HSE06 is 4.23 eV, and without phonons nothing is absorbed between the two.", "The transition across r²SCAN+U's least direct gap is forbidden or nearly so: its Kane energy 2|p|²/m is under 0.01 eV. No transition at that point up to 3.0 eV higher has a mean Kane energy of 1 eV.", "Some polarisation reaches 1 per μm at 4.29 eV, and at 4.40 eV all of them do, a spread of 0.11 eV. The first polarisation lies nearly perpendicular to the ab plane and the last perpendicular to the bc plane, 82° apart.", "Up to 11 eV, the mean ε₂, smoothed by 0.1 eV, has 6 peaks, of which the lowest in energy and the most prominent are 0.68 at 4.4 eV, 0.74 at 5.9 eV, 1.3 at 8.1 eV and 2.7 at 9.6 eV.", "The remaining notes are on the crystal's structure and ground state.", "The crystal's relaxation began in space group Cmcm with 14 atoms in the primitive cell, and didn't keep that symmetry.", "In rougher runs, whose k-points may differ, another magnetic order lies only 1.1 meV per Cr above the one that is given, and has a gap in r²SCAN+U that is about 0.4 eV narrower."]}, "run_times": {"this_property": ["HSE06 single point with band energies (28 atoms, 30 k-points, bands at 6 k-points, spin-polarised): 41 s on 16 vCPUs (AMD EPYC).", "r²SCAN+U single point with independent-particle optics (28 atoms, 126 k-points, 63-point k-mesh for the optics, 182 bands, k·p interpolation between the k-points, spin-polarised): 1.7 min on 16 vCPUs (Intel Xeon).", "r²SCAN+U single point with independent-particle optics (28 atoms, 126 k-points, 1 k-point for the optics, 58 empty bands, spin-polarised): 26 s on 16 vCPUs (AMD EPYC).", "Together these used 45 vCPU-minutes."]}}